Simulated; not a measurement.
{"formula": "Sm2Mn3Cu9P7", "space_group": "P-6", "property": "electric field gradients and quadrupole couplings", "method": {"name": "r²SCAN", "program": "our DFT code", "known_error": "In our tests on 74 crystals, none a known magnet or with a U, 83 quadrupole couplings lay typically 10% from the measured ones, but small ones can be far off, and in four salts with nearly degenerate d orbitals Fe's Mössbauer splittings were mostly 1.6 to 3 times too large."}, "notes": ["The gradients are for atoms at rest. Vzz is the tensor's principal value of largest size. A coupling is the size of eQVzz/h, for the isotope's tabulated quadrupole moment Q (Stone, IAEA, INDC(NDS)-0833, 2021). A site's number counts its element's sites in the structure's order.", "In our tests on five metals of lanthanides with 4f in the core, each relaxed in both codes, our DFT code's and VASP's gradients at atoms other than the lanthanide and Pt differed by up to a quarter, and small ones and their asymmetries by more.", "Any hyperfine field from the 4f moments of Sm is left out.", "The remaining notes are on the crystal's structure and ground state.", "Sm is calculated as trivalent, with its 4f electrons held in the core, so their moment and levels are left out. Its PAW file is pslibrary's, regenerated with an added f projector that was set by agreement with VASP.", "r²SCAN can give a metal moments that are too large, or that the real one lacks, and can choose the wrong order."], "caution": "Some of these results are doubtful; see the notes after them.", "structure": {"cell": {"a": 9.549, "c": 3.814}, "sites": [["Sm", "1a", 0, 0, 0], ["Sm", "1d", "1/3", "2/3", 0.5], ["Mn", "3j", 0.4473, 0.2077, 0], ["Cu", "3j", 0.0948, 0.7194, 0], ["Cu", "3k", 0.0426, 0.2843, 0.5], ["Cu", "3k", 0.5029, 0.4511, 0.5], ["P", "1f", "2/3", "1/3", 0.5], ["P", "3j", 0.0798, 0.4554, 0], ["P", "3k", 0.2491, 0.2104, 0.5]], "relaxed_in": "r²SCAN", "starting_structure": "a measured one from the Crystallography Open Database"}, "values": {"sites": {"Sm1": {"Vzz_1e21_V_per_m2": null}, "Sm2": {"Vzz_1e21_V_per_m2": null}, "Mn": {"Vzz_1e21_V_per_m2": -1.24, "asymmetry": 0.58, "isotope": "55Mn", "quadrupole_coupling_size_MHz": 9.89, "highest_NQR_line_MHz": 2.81}, "Cu1": {"Vzz_1e21_V_per_m2": 0.5, "asymmetry": 0.48, "Vzz_axis": "at right angles to c (towards a neighbouring P)", "isotope": "63Cu", "quadrupole_coupling_size_MHz": 2.67, "highest_NQR_line_MHz": 1.39}, "Cu2": {"Vzz_1e21_V_per_m2": -1.4, "asymmetry": 0.5, "isotope": "63Cu", "quadrupole_coupling_size_MHz": 7.47, "highest_NQR_line_MHz": 3.89}, "Cu3": {"Vzz_1e21_V_per_m2": 1.45, "asymmetry": 0.6, "Vzz_axis": "along c", "isotope": "63Cu", "quadrupole_coupling_size_MHz": 7.7, "highest_NQR_line_MHz": 4.08}, "P1": {"Vzz_1e21_V_per_m2": 0.37, "asymmetry": 0.91}, "P2": {"Vzz_1e21_V_per_m2": -3.7, "asymmetry": 0.69}, "P3": {"Vzz_1e21_V_per_m2": 2.78, "asymmetry": 0.5}}}, "ground_state": {"method": "r²SCAN", "program": "our DFT code", "energy_above_hull_meV_per_atom": 0, "magnetic_order_without_4f_moments": "ferrimagnetic", "kind_of_order_is_decided_in_this_method": false}, "notes_on_the_results": {"notes": ["In 10²¹ V/m², Vzz comes out as −6.28 (asymmetry 0.07) at Sm1 and −4.0 (asymmetry 0.10) at Sm2. That isn't given as a value, since the 4f electrons are frozen as a round shell, which leaves out their own gradient.", "By Löwdin's projections, Cu1's d orbitals hold 9.74 electrons, and dxy + dx²−y² − (dxz + dyz)/2 − dz² is 0.00, with z along the axis of Vzz; Cu2's d orbitals hold 9.74 electrons, and dxy + dx²−y² − (dxz + dyz)/2 − dz² is 0.00, with z along the axis of Vzz; Cu3's d orbitals hold 9.73 electrons, and dxy + dx²−y² − (dxz + dyz)/2 − dz² is −0.01, with z along the axis of Vzz. These counts move charge from anions to cations, so they compare only between sites with like neighbours, and to about 0.03 electron. A positive imbalance makes Vzz more positive, but uneven p orbitals, which aren't counted, often outweigh it.", "At Mn, P1, P2 and P3, a coarser mesh of k-points may change the gradient by up to a quarter, or by 0.04 × 10²¹ V/m² where it is small.", "The gradients are those of the magnetic state, whose order, uneven filling of the orbitals or slight distortion can give a site a gradient or an asymmetry that the structure's symmetry forbids. Where it makes a site's atoms differ, the largest is given. Vzz runs from +0.42 to +0.50 at Cu1, from ±1.28 to 1.40 at Cu2, from +1.31 to +1.45 at Cu3, from −1.24 to −1.12 at Mn, from −3.70 to −3.35 at P2 and from +2.52 to +2.78 at P3. An NQR line leaves out the hyperfine field of that order, which would split it.", "Where the asymmetry is near 1, Vzz's sign and axis say little.", "The remaining notes are on the crystal's structure and ground state.", "The magnetic order is undecided, since the lowest states are too close to rank with confidence.", "A non-collinear magnetic order, of which none was calculated, is likely to be lower.", "In its magnetic order, a distortion shifts atoms by up to 0.03 Å, which is averaged out in the structure that is given."]}, "run_times": {"this_property": ["Our DFT code, r²SCAN single point with electric field gradients, 2 runs (21 atoms, spin-polarised): 2.3 min (294 k-points) and 3.6 min (624 k-points) on 16 vCPUs (AMD EPYC).", "Our DFT code, r²SCAN single point (21 atoms, 468 k-points, spin-polarised): 3.3 min on 16 vCPUs (AMD EPYC).", "Together these used 2.4 vCPU-hours."]}}